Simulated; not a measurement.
{"formula": "BiMn2O5", "space_group": "Pbam", "property": "lattice thermal conductivity", "of": {"temperature_K": 300}, "method": {"name": "the phonons' Boltzmann equation with three-phonon, four-phonon and isotope scattering but none by spins, and wave-like tunnelling between branches, on forces from r²SCAN+U", "program": "The DFT code, phono3py 4.13 and FourPhonon 1.3, with our own scripts for the force constants", "known_error": "In our test of r²SCAN near 300 K on 44 crystals that are bonded in three dimensions, it lay typically 13% above single crystals' measured values and 50% above polycrystals', and one in ten was off by a factor of 2. None of those was a metal or a magnet, or held hydrogen."}, "notes": ["The conductivity is a mean over directions, for the perfect lattice as it is at 0 K, whether or not that survives to this temperature.", "The force constants were fitted to the forces in 22 randomly displaced supercells, with Born charges found by perturbation theory with PBEsol+U, on the crystal as relaxed in that, with a U of 3.9 eV on Mn.", "The strongest bonds set the cubic forces' share, which says little of a loosely held atom.", "The carriers' medians are weighted by the heat that each mode carries, and that of the free path needn't be the product of the other two. These medians follow whichever modes still carry the heat, so more scattering can raise them.", "Branches are counted from the lowest at each wavevector.", "The phonons' mesh has 175 wavevectors, and a listed mode's share of the heat is that of all its equivalent wavevectors together. The modes nearest Γ also stand for the longer waves that the mesh misses, so their shares, and those of the lowest frequencies, depend on the mesh.", "Tunnelling between branches is in the conductivity, and is left out of the shares of the heat and of the medians.", "An element's sites are numbered in the order in which the structure lists them.", "The heat capacity and the diffusivity too are the vibrations' alone.", "Wavevectors q are in the reciprocal axes of the conventional cell.", "The vibrations are calculated without spin–orbit coupling, which can shift them with such heavy atoms.", "The remaining notes are on the crystal's structure and ground state.", "In our tests on oxides, the gap in r²SCAN with a U missed measured ones by 0.5 eV on average, and was about as often too wide as too narrow.", "r²SCAN+U can choose the wrong magnetic order, or give one to a crystal that really has none."], "caution": "The crystal's structure or ground state is in some doubt; see the notes after the results.", "structure": {"cell": {"a": 7.562, "b": 8.555, "c": 5.785}, "sites": [["Bi", "4g", 0.158, 0.3348, 0], ["Mn", "4e", 0, 0, 0.259], ["Mn", "4h", 0.0927, 0.6503, 0.5], ["O", "4f", 0, 0.5, 0.2859], ["O", "4g", 0.1543, 0.0561, 0], ["O", "4h", 0.1448, 0.0727, 0.5], ["O", "8i", 0.1128, 0.8004, 0.2531]], "relaxed_in": "r²SCAN+U (U = 1.7 eV on Mn)", "starting_structure": "a measured one from the Crystallography Open Database"}, "values": {"conductivity_W_per_m_K": 5.4, "conductivity_by_axis_W_per_m_K": {"a": 4.5, "b": 5.9, "c": 5.9}, "isotopically_pure_conductivity_W_per_m_K": 5.5, "conductivity_in_100_nm_grains_W_per_m_K": 3.6, "conductivity_by_axis_within_one_100_nm_grain_W_per_m_K": {"a": 2.8, "b": 4.0, "c": 4.0}, "frequency_below_which_heat_is_carried_in_100_nm_grains_cm-1": {"50%": 73, "90%": 322}, "percent_of_heat_by_the_lowest_three_branches_in_100_nm_grains": 50, "lattice_thermal_diffusivity_mm2_per_s": 2.0, "isochoric_heat_capacity_MJ_per_m3_K": 2.72, "heat_carriers": {"median_free_path_nm": 43, "median_speed_km_per_s": 2.6, "median_lifetime_ps": 18, "percent_of_heat_capacity_that_carries_half_the_heat": 0.54}, "frequency_below_which_heat_is_carried_cm-1": {"50%": 52, "90%": 255}, "percent_of_heat_by_frequency_cm-1": {"0 to 50": 45, "50 to 100": 28, "100 to 150": 8, "150 to 200": 7, "200 to 250": 3, "250 to 300": 3, "300 to 350": 2, "350 to 400": 2, "over 400": 4}, "percent_of_heat_by_branch": {"1": 25, "2": 27, "3": 16, "4": 2, "5": 0, "6": 1, "7 to 96": 30}, "modes_that_carry_the_most_heat": [{"branch": 3, "at": "q = (0, 0, 1/7)", "equivalent_wavevectors": 2, "frequency_cm-1": 50, "speed_km_per_s": 5.6, "lifetime_ps": 30, "percent_of_heat": 4.3}, {"branch": 2, "at": "q = (0, 1/5, 1/7)", "equivalent_wavevectors": 4, "frequency_cm-1": 38, "speed_km_per_s": 3.0, "lifetime_ps": 52, "percent_of_heat": 3.7}, {"branch": 2, "at": "q = (1/5, 1/5, 1/7)", "equivalent_wavevectors": 8, "frequency_cm-1": 46, "speed_km_per_s": 2.7, "lifetime_ps": 31, "percent_of_heat": 3.4}, {"branch": 3, "at": "q = (0, 1/5, 0)", "equivalent_wavevectors": 2, "frequency_cm-1": 49, "speed_km_per_s": 5.4, "lifetime_ps": 26, "percent_of_heat": 3.3}, {"branch": 2, "at": "q = (1/5, 0, 0)", "equivalent_wavevectors": 2, "frequency_cm-1": 29, "speed_km_per_s": 3.1, "lifetime_ps": 66, "percent_of_heat": 3.2}, {"branch": 1, "at": "q = (0, 1/5, 0)", "equivalent_wavevectors": 2, "frequency_cm-1": 26, "speed_km_per_s": 3.0, "lifetime_ps": 78, "percent_of_heat": 3.1}, {"branch": 3, "at": "q = (1/5, 0, 0)", "equivalent_wavevectors": 2, "frequency_cm-1": 40, "speed_km_per_s": 4.2, "lifetime_ps": 30, "percent_of_heat": 2.7}, {"branch": 1, "at": "q = (1/5, 0, 1/7)", "equivalent_wavevectors": 4, "frequency_cm-1": 33, "speed_km_per_s": 2.5, "lifetime_ps": 50, "percent_of_heat": 2.7}], "heat_capacity_weighted_anharmonic_linewidth_percent_of_frequency": 1.4, "cubic_forces_at_classical_thermal_displacements_percent_of_harmonic": 14, "four_phonon_percent_of_heat_carrying_phonons_scattering": 6, "tunnelling_percent_of_conductivity": 9}, "ground_state": {"method": "r²SCAN+U", "program": "dft", "energy_above_hull_meV_per_atom": 0, "magnetic_order": "antiferromagnetic"}, "notes_on_the_results": {"notes": ["The forces are those of the antiferromagnetic state that was calculated, at 0 K. Its spins or orbitals then have less symmetry than the crystal, so the fit averages the force constants over their domains, and misses the harmonic forces by 0.4%. Heat that the spins carry is left out, and so is their scattering of phonons. That scattering would lower the lattice's part, above all where the spins are disordered. In our test at 300 K, MnF₂, MnO and MnTe, and NiO and Fe₂O₃ with a U, came out at 0.7 to 1.4 times their measured conductivities, but Cr₂O₃ at 3.4 times.", "The conductivity would be 7% higher without four-phonon scattering, and unchanged in the relaxation-time approximation.", "Our own correction for the longest sound waves, which phono3py's mesh samples poorly, gives 17% of the conductivity.", "The grains' walls are taken to scatter every phonon. The conductivity in grains includes 0.46 W/(m K) of tunnelling, which was calculated again with the walls' scattering added to the modes' widths. The values by axis within one grain include tunnelling.", "Tunnelling isn't calculated again for the mean values without four-phonon scattering and with one isotope of each element, but is held at 0.46 W/(m K).", "By the fitted force constants, the lowest optical mode at Γ is 67 cm⁻¹, moving the atoms mostly along a, with 65% of its kinetic energy on Bi, 18% on O and 17% on Mn (11% on Mn1); and the lowest mode of the waves that double the cell, at q = (0, 1/2, 0), is 53 cm⁻¹, moving the atoms mostly along a, with 69% of its kinetic energy on Bi, 17% on Mn (10% on Mn1) and 14% on O. A mode can be low because its atoms are heavy, so these shares needn't show which atom is held most loosely.", "A separate calculation of its harmonic spectrum, by frozen waves, found no imaginary mode at its own wavevectors.", "The remaining notes are on the crystal's structure and ground state.", "An atom of Mn has a shortest bond of 1.88 Å, against 1.73 in the starting structure. So it may have ended in a higher spin state than the real crystal's, and then the structure, moments and gap aren't the real one's."]}, "run_times": {"this_property": ["Drawing of randomly displaced supercells: 5 s on 4 vCPUs (AMD EPYC).", "r²SCAN+U single point, 26 runs (spin-polarised): from 1.9 min (192 atoms, 3 k-points) to 17 min (320 atoms, 2×2×2 k-mesh) on 16 vCPUs (AMD EPYC), summing to 2.0 h.", "PBEsol+U single point, 2 runs (64 atoms, 12 k-points, spin-polarised): 61 to 81 s each on 4 vCPUs (Intel Xeon).", "PBEsol+U single point (64 atoms, 60 k-points, spin-polarised): 39 s on 16 vCPUs (AMD EPYC).", "PBEsol+U search for the lowest filling of the orbitals (64 atoms, 4 k-points, spin-polarised, light settings): 61 s on 4 vCPUs (Intel Xeon).", "PBEsol+U relaxation (64 atoms, 12 k-points, spin-polarised, 6 steps): 46 s on 16 vCPUs (Intel Xeon).", "PBEsol+U single point with band energies, 3 runs (64 atoms, 60 k-points, spin-polarised): from 1.7 min (bands at 27 k-points) to 3.3 min (bands at 81 k-points) on 16 vCPUs (AMD EPYC), summing to 8.2 min.", "PBEsol+U DFPT permittivity and Born charges with their ground state (64 atoms, 36 k-points, further k-points of its own for the field's response, spin-polarised): 4.6 min on 16 vCPUs (AMD EPYC).", "phono3py and FourPhonon, phonon Boltzmann transport with three-phonon scattering and randomly sampled four-phonon processes, after a fit of force constants to given forces (32 atoms, 175 three-phonon q-points): 9.4 min on 16 vCPUs (AMD EPYC).", "Together these used 39 vCPU-hours."]}}